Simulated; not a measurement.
{"material": "amorphous SiO₂/largely crystalline HfO₂ with an oxide layer of Ta, at 10.9×10¹⁴ cations/cm²", "family": "thinner and thicker dipole layers between amorphous silica and largely crystalline hafnia", "design": {"dopant": "Ta", "codopant": null, "share": 50, "cations": 12}, "added_cations_1e14_per_cm2": {"Ta": 10.88}, "method": "Learned potentials made this structure. NEP89 quenched the two films, and PET-MAD relaxed them, and then, with every mass set to 25 u, melted the middle of the stack at 5000 K, held it at 3200 K for 4.5 ps, cooled it to 1400 K in 9 ps and then to 100 K, and relaxed it. r²SCAN at 500 eV (PAW, Γ point, dipole correction) then relaxed it for up to 12 steps, towards 0.12 eV/Å. Atoms tagged 0 stayed where the potentials put them, and those tagged 2 moved as one body. The undoped stacks' and crystalline oxides' values were calculated beforehand in the DFT code, with the same PAW files. A threshold shift is the vacuum step of a blank, which is the same stack with a layer of HfO₂, less this stack's. The blank's layer has as many cations as this one. What HSE06 adds to the blank is taken from a blank with eight. No cell was tested for whether bonds still join the silica to the hafnia.", "check_against_measurements": "At this dose the method failed its check. With La, Al and Y, mean shifts from the blank were 0.37 V off, where predicting no shift gives 0.29, though the three came out in the measured order. From the stack with no layer, which wasn't the check's zero, they were 0.20 V off. The measured values were interpolated or scaled from other doses, and the other elements and quantities are unchecked at this one. Measured with Ta alone, in other stacks: about +0.1 V from a cap of unknown dose (Sato et al., VLSI Symposium 2008).", "limits": "There is no silicon channel, gate metal or fixed charge, and the layer was put at the interface by hand. The potentials have no explicit long-range electrostatics. PET-MAD's energies favour large dipoles more than r²SCAN's do, so it probably exaggerates differences between layers. The slab's free faces can set its gap. The melt's height is fixed by an assumed volume for each oxide, which the added thickness mostly repeats.", "note": "This is one small glass. Its step scatters from glass to glass by 0.6 to 1.2 V, depending on the layer, so only the mean of many is a prediction. A state's shares are as the DFT code divides it among the atoms, and another division would give other shares.", "zero_of_the_shifts": "The blank only adds HfO₂ to HfO₂, which should shift nothing, yet its vacuum step lies 0.41 ± 0.05 V from that of the stack with no layer, for an unknown cause. So the zero of these shifts is unsure by about that much, and those from the blank were mostly more negative than the measured ones. This layer's mean shift is negative from the blank and positive from the stack with no layer, so the calculation doesn't show which way it moves a threshold.", "threshold_shift_of_all_cells_V": {"mean": -0.365, "standard_error": 0.061, "cells": 128, "mean_from_the_stack_with_no_layer": 0.045}, "r2SCAN": {"vacuum_step_hafnia_less_silica_eV": -2.215, "slab_gap_eV": 3.492, "highest_filled_state_shares": {"O": 0.96, "Si": 0.0, "Hf": 0.01, "Ta": 0.03}, "lowest_empty_state_shares": {"O": 0.33, "Si": 0.0, "Hf": 0.03, "Ta": 0.64}, "threshold_shift_V": 1.166, "largest_force_left_eV_per_angstrom": 1.629, "dopants": {"Ta": {"effective_coordination_number": 5.22, "oxygen_bond_angstrom": 1.955, "share_of_its_oxygens_on_Si": 0.19, "share_of_its_oxygens_on_Hf": 0.44}}, "Si_O_Si_bridges": 44, "oxygens_on_one_Si": 8, "O_O_bonds": 0}, "structure_from_the_learned_potentials": {"cell_angstrom": [10.5, 10.5, 31.0], "elements": "O O Si O O Si O O O O Si Si O Si O O Si Si Si O Si O O O Si Si O O O O Si Si O O O O Si O O O O O Si O Si Si O Si O O O O Si O O O O O O O O Si O Si Si Si O O Si O O O O O Hf O O O O O O Hf Hf Hf Hf O Hf Hf O O O O O O O Hf O Hf O O O O O O Hf O Hf Hf O O Hf O Hf O O O O O Hf Hf Hf O O Hf O O O Hf O O O Hf Hf O O Hf O O O O Hf Hf O O O O Ta O O Ta Ta O O O Ta O Ta O O O Ta O O Ta O O O O O O Ta O O Ta O O O O O O O Ta Ta O Ta O", "tags": "100111001101111001110010100101000110100000010100001100010110011111110101211221212111122111112222212112211222112221221111111122221112212212112222111111111111111111111111111111111111111111", "positions_angstrom": [[2.133, 5.392, 11.702], [4.109, 6.675, 7.24], [1.584, 4.051, 7.764], [4.669, 1.941, 18.416], [9.183, 8.746, 11.793], [1.018, 4.511, 10.866], [2.352, 7.379, 5.487], [8.678, 5.124, 7.381], [3.526, 1.991, 9.907], [8.647, 3.559, 9.433], [1.629, 8.667, 6.208], [9.688, 8.526, 13.321], [0.666, 3.817, 17.092], [1.743, 9.44, 9.165], [5.248, 3.709, 10.728], [1.655, 8.47, 7.834], [7.398, 9.168, 8.297], [2.846, 1.549, 13.493], [9.716, 2.313, 12.097], [4.004, 6.489, 13.461], [3.836, 0.393, 6.065], [2.869, 3.189, 7.296], [2.8, 7.982, 11.766], [0.127, 3.354, 7.599], [3.353, 6.477, 11.939], [7.943, 5.652, 6.017], [7.91, 9.407, 5.197], [0.992, 9.256, 10.59], [6.96, 10.434, 7.376], [3.311, 9.73, 9.647], [5.672, 6.67, 7.66], [6.789, 10.482, 5.756], [5.194, 10.15, 5.515], [1.54, 0.52, 8.677], [4.227, 1.174, 14.355], [5.534, 3.272, 6.422], [1.791, 9.226, 12.056], [0.074, 8.82, 5.72], [6.182, 8.06, 8.356], [6.534, 6.389, 6.329], [7.602, 4.289, 5.144], [2.514, 9.981, 5.813], [3.943, 3.288, 6.066], [7.086, 10.041, 12.148], [9.007, 8.393, 5.922], [8.411, 10.026, 11.219], [3.984, 0.674, 7.671], [2.973, 6.073, 6.234], [8.116, 2.613, 7.047], [3.692, 1.853, 5.312], [10.055, 5.291, 10.805], [1.671, 4.328, 9.386], [9.042, 3.619, 7.895], [3.614, 4.779, 5.412], [7.008, 1.477, 5.111], [4.609, 6.199, 10.902], [8.846, 6.849, 5.37], [6.439, 1.462, 16.538], [7.266, 5.426, 10.813], [8.65, 8.45, 7.521], [5.913, 5.393, 8.628], [3.148, 0.744, 9.008], [9.294, 0.899, 11.394], [8.608, 4.513, 10.751], [4.343, 2.46, 11.215], [5.732, 5.193, 10.266], [0.795, 8.749, 13.237], [3.286, 2.722, 12.421], [7.038, 2.917, 5.881], [7.917, 9.741, 9.706], [1.665, 5.462, 6.985], [5.209, 1.22, 11.774], [0.482, 5.958, 25.882], [1.024, 7.566, 20.2], [2.586, 4.273, 21.74], [8.123, 7.699, 23.874], [5.402, 0.704, 24.069], [7.651, 4.422, 14.178], [8.167, 2.447, 25.828], [3.98, 9.372, 22.177], [0.477, 2.458, 25.888], [5.133, 9.467, 20.501], [2.49, 7.634, 21.776], [0.003, 2.596, 20.545], [5.238, 5.989, 20.513], [0.475, 9.461, 25.889], [6.875, 4.199, 25.455], [7.75, 7.768, 21.79], [3.707, 7.523, 20.152], [1.436, 9.343, 21.948], [9.066, 0.169, 16.82], [6.249, 7.779, 20.334], [8.123, 4.196, 23.87], [8.167, 9.444, 25.834], [5.402, 4.204, 24.065], [1.625, 7.709, 25.46], [0.152, 0.706, 24.072], [2.35, 0.73, 21.907], [2.872, 7.715, 23.873], [4.004, 2.517, 22.118], [1.377, 5.921, 21.979], [8.123, 0.696, 23.876], [5.402, 7.707, 24.067], [7.42, 2.98, 18.394], [5.155, 2.483, 20.406], [0.15, 7.708, 24.073], [4.287, 2.454, 24.355], [6.873, 7.699, 25.458], [9.232, 9.457, 22.219], [6.684, 2.38, 21.907], [1.623, 0.709, 25.463], [8.172, 5.943, 25.829], [9.538, 2.453, 24.357], [6.642, 9.514, 22.037], [5.726, 2.452, 25.882], [2.918, 9.46, 25.833], [6.19, 4.221, 20.329], [3.668, 4.26, 19.978], [7.699, 4.159, 21.793], [10.45, 9.379, 20.424], [7.894, 0.904, 18.26], [8.992, 4.179, 20.241], [9.085, 7.686, 20.279], [7.79, 0.633, 21.739], [2.873, 4.207, 23.869], [2.923, 5.959, 25.824], [2.92, 2.462, 25.831], [9.54, 5.953, 24.356], [3.986, 5.921, 22.183], [6.595, 6.752, 14.63], [5.185, 6.343, 18.385], [9.536, 9.456, 24.36], [6.872, 0.699, 25.46], [8.983, 2.738, 16.153], [5.729, 5.952, 25.879], [4.29, 5.956, 24.351], [6.716, 5.976, 22.002], [0.152, 4.204, 24.071], [9.212, 2.397, 22.138], [8.768, 0.162, 19.988], [1.628, 4.206, 25.458], [4.286, 9.456, 24.358], [5.725, 9.452, 25.886], [2.873, 0.713, 23.876], [1.077, 4.368, 20.098], [3.108, 0.785, 16.688], [3.796, 7.414, 18.042], [4.085, 7.753, 16.143], [2.429, 6.096, 18.056], [8.996, 3.947, 18.08], [4.602, 2.064, 16.543], [1.251, 9.884, 18.719], [0.656, 0.748, 20.784], [8.991, 9.501, 14.385], [10.31, 6.082, 20.443], [8.514, 7.564, 16.261], [2.184, 4.127, 18.236], [4.653, 9.093, 13.227], [5.45, 3.498, 15.494], [6.256, 0.687, 20.113], [7.206, 2.904, 15.181], [9.891, 5.672, 18.641], [1.484, 2.625, 22.051], [8.386, 6.007, 15.033], [6.289, 9.442, 14.976], [9.869, 2.159, 13.706], [9.253, 5.925, 22.138], [4.044, 9.36, 18.535], [2.0, 2.248, 18.919], [3.411, 3.63, 16.988], [5.764, 0.177, 13.281], [6.996, 1.565, 13.945], [9.777, 2.24, 18.681], [5.03, 7.739, 14.503], [8.53, 3.398, 11.911], [1.829, 2.298, 14.547], [0.587, 3.032, 11.498], [10.242, 4.794, 14.732], [6.998, 9.636, 17.736], [2.336, 0.211, 12.617], [3.588, 0.62, 20.326], [2.711, 0.466, 18.5], [0.155, 3.112, 15.181], [9.326, 6.992, 13.713], [7.95, 9.33, 16.092], [8.169, 5.016, 16.693]]}, "structure_after_r2SCAN": {"cell_angstrom": [10.5, 10.5, 31.0], "elements": "O O Si O O Si O O O O Si Si O Si O O Si Si Si O Si O O O Si Si O O O O Si Si O O O O Si O O O O O Si O Si Si O Si O O O O Si O O O O O O O O Si O Si Si Si O O Si O O O O O Hf O O O O O O Hf Hf Hf Hf O Hf Hf O O O O O O O Hf O Hf O O O O O O Hf O Hf Hf O O Hf O Hf O O O O O Hf Hf Hf O O Hf O O O Hf O O O Hf Hf O O Hf O O O O Hf Hf O O O O Ta O O Ta Ta O O O Ta O Ta O O O Ta O O Ta O O O O O O Ta O O Ta O O O O O O O Ta Ta O Ta O", "tags": "100111001101111001110010100101000110100000010100001100010110011111110101211221212111122111112222212112211222112221221111111122221112212212112222111111111111111111111111111111111111111111", "positions_angstrom": [[2.182, 5.232, 11.72], [4.109, 6.675, 7.24], [1.584, 4.051, 7.764], [4.295, 1.246, 18.381], [9.236, 8.516, 11.632], [1.071, 4.411, 10.838], [2.352, 7.379, 5.487], [8.678, 5.124, 7.381], [3.677, 1.842, 9.985], [8.652, 3.482, 9.432], [1.629, 8.667, 6.208], [9.713, 8.051, 13.116], [0.434, 3.27, 17.104], [1.789, 9.375, 9.181], [5.308, 3.604, 10.78], [1.655, 8.47, 7.834], [7.398, 9.168, 8.297], [2.89, 1.237, 13.474], [9.83, 2.133, 11.941], [4.13, 6.246, 13.36], [3.836, 0.393, 6.065], [2.869, 3.189, 7.296], [2.908, 7.808, 11.708], [0.127, 3.354, 7.599], [3.422, 6.3, 11.886], [7.943, 5.652, 6.017], [7.91, 9.407, 5.197], [1.047, 9.08, 10.576], [6.96, 10.434, 7.376], [3.375, 9.616, 9.615], [5.672, 6.67, 7.66], [6.789, 10.482, 5.756], [5.194, 10.15, 5.515], [1.594, 0.48, 8.787], [4.222, 0.839, 14.399], [5.534, 3.272, 6.422], [1.825, 8.957, 12.03], [0.074, 8.82, 5.72], [6.182, 8.06, 8.356], [6.534, 6.389, 6.329], [7.602, 4.289, 5.144], [2.514, 9.981, 5.813], [3.943, 3.288, 6.066], [7.356, 9.991, 12.291], [9.007, 8.393, 5.922], [8.531, 9.885, 11.17], [3.984, 0.674, 7.671], [2.973, 6.073, 6.234], [8.116, 2.613, 7.047], [3.692, 1.853, 5.312], [10.112, 5.186, 10.783], [1.734, 4.309, 9.367], [9.042, 3.619, 7.895], [3.614, 4.779, 5.412], [7.008, 1.477, 5.111], [4.634, 6.075, 10.816], [8.846, 6.849, 5.37], [6.076, 0.646, 16.561], [7.303, 5.295, 10.834], [8.65, 8.45, 7.521], [5.913, 5.393, 8.628], [3.221, 0.659, 9.048], [9.43, 0.751, 11.175], [8.662, 4.412, 10.764], [4.491, 2.296, 11.299], [5.778, 5.078, 10.246], [0.819, 8.311, 13.121], [3.358, 2.45, 12.475], [7.038, 2.917, 5.881], [7.863, 9.687, 9.724], [1.665, 5.462, 6.985], [5.418, 1.109, 11.888], [0.256, 5.221, 25.73], [0.845, 6.854, 20.064], [2.362, 3.585, 21.626], [7.896, 6.962, 23.721], [5.176, -0.033, 23.916], [7.348, 3.962, 14.23], [7.941, 1.711, 25.675], [3.784, 8.586, 22.039], [0.251, 1.721, 25.735], [4.924, 8.76, 20.361], [2.328, 6.94, 21.615], [-0.193, 1.895, 20.399], [5.058, 5.251, 20.312], [0.249, 8.724, 25.736], [6.648, 3.462, 25.303], [7.513, 7.07, 21.643], [3.542, 6.816, 19.976], [1.227, 8.624, 21.806], [8.981, -0.425, 16.685], [6.046, 7.078, 20.195], [7.896, 3.46, 23.717], [7.941, 8.708, 25.681], [5.176, 3.467, 23.913], [1.398, 6.972, 25.307], [-0.074, -0.031, 23.919], [2.078, 0.024, 21.789], [2.646, 6.978, 23.72], [3.771, 1.838, 21.993], [1.181, 5.24, 21.883], [7.896, -0.041, 23.723], [5.176, 6.97, 23.915], [7.295, 2.459, 17.666], [4.91, 1.73, 20.304], [-0.076, 6.972, 23.92], [4.06, 1.718, 24.202], [6.647, 6.963, 25.306], [9.001, 8.74, 22.081], [6.458, 1.637, 21.773], [1.396, -0.028, 25.31], [7.946, 5.206, 25.676], [9.312, 1.716, 24.204], [6.422, 8.832, 21.875], [5.5, 1.715, 25.73], [2.692, 8.723, 25.68], [6.003, 3.434, 20.097], [3.432, 3.62, 19.822], [7.493, 3.406, 21.61], [10.243, 8.675, 20.269], [7.707, 0.245, 18.059], [8.762, 3.429, 20.008], [8.888, 6.983, 20.186], [7.608, -0.087, 21.568], [2.647, 3.47, 23.717], [2.697, 5.222, 25.671], [2.694, 1.725, 25.678], [9.314, 5.216, 24.204], [3.804, 5.188, 22.017], [6.717, 6.518, 14.565], [5.045, 5.676, 18.215], [9.31, 8.719, 24.207], [6.645, -0.038, 25.307], [9.084, 2.095, 15.975], [5.503, 5.216, 25.727], [4.064, 5.219, 24.198], [6.523, 5.228, 21.789], [-0.074, 3.467, 23.919], [8.982, 1.711, 21.991], [8.548, -0.576, 19.82], [1.401, 3.47, 25.305], [4.059, 8.719, 24.205], [5.498, 8.715, 25.733], [2.647, -0.024, 23.723], [0.844, 3.71, 20.011], [2.844, 0.116, 16.592], [3.682, 6.788, 17.856], [4.132, 7.306, 16.041], [2.295, 5.476, 17.869], [9.07, 3.343, 17.884], [4.389, 1.404, 16.456], [1.07, 9.226, 18.681], [0.345, 0.042, 20.765], [9.043, 8.907, 14.285], [10.124, 5.412, 20.352], [8.807, 6.866, 16.098], [2.047, 3.546, 18.213], [4.773, 8.922, 13.232], [5.298, 3.077, 15.932], [6.062, 0.01, 19.904], [7.098, 2.729, 15.651], [9.721, 5.088, 18.533], [1.256, 1.933, 21.926], [8.447, 5.527, 14.773], [6.444, 9.088, 14.9], [10.046, 1.737, 13.493], [9.047, 5.141, 21.996], [3.879, 8.712, 18.426], [1.704, 1.583, 18.92], [3.068, 2.924, 16.9], [5.971, 0.027, 13.382], [6.973, 1.372, 14.289], [9.502, 1.515, 18.585], [5.119, 7.496, 14.418], [8.672, 3.277, 11.93], [1.886, 1.904, 14.564], [0.681, 2.892, 11.378], [10.208, 4.35, 14.592], [7.032, 8.836, 17.58], [2.342, -0.077, 12.635], [3.378, -0.108, 20.272], [2.51, -0.143, 18.403], [0.139, 2.642, 15.032], [9.278, 6.485, 13.349], [8.034, 8.625, 15.97], [8.161, 4.408, 16.477]]}, "run_times": ["melt and quench of 2 cells with the learned potential PET-MAD, 64 runs (186 atoms): 2,757 to 5,511 s each on 4 vCPUs (AMD EPYC, Intel Xeon).", "r²SCAN relaxation, 128 runs (186 atoms): 140 to 1,916 s each on 16 vCPUs (AMD EPYC, Intel Xeon).", "HSE06 single point, 4 runs (186 atoms): 699 to 1,373 s each on 16 vCPUs (AMD EPYC, Intel Xeon)."]}